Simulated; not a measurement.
{"formula": "PdSi3As2", "space_group": "P1", "property": "plasma frequency and Fermi velocity", "method": {"name": "r²SCAN", "program": "The DFT code and BoltzTraP2 26.3.1", "known_error": "In our tests on 28 metals, its plasma frequencies missed the measured ones by 13% in the median and were mostly too high, most of all in the magnets Fe and FeSn, at 1.7 and 2.6 times the measured."}, "caution": "Some of these results are doubtful; see the notes after them.", "structure": {"cell": {"a": 4.964, "b": 5.722, "c": 8.325, "alpha": 92.17, "beta": 92.98, "gamma": 108.15}, "sites": [["Pd", "1a", 0, 0, 0], ["Pd", "1a", 0.1392, 0.2733, 0.4272], ["Si", "1a", 0.1948, 0.7444, 0.8359], ["Si", "1a", 0.3212, 0.0421, 0.2353], ["Si", "1a", 0.4836, 0.3093, 0.6577], ["Si", "1a", 0.7283, 0.6173, 0.1024], ["Si", "1a", 0.8077, 0.247, 0.1874], ["Si", "1a", 0.8165, 0.8994, 0.5007], ["As", "1a", 0.3376, 0.4094, 0.914], ["As", "1a", 0.4367, 0.6793, 0.3136], ["As", "1a", 0.6417, 0.9888, 0.7513], ["As", "1a", 0.9396, 0.5597, 0.5933]], "relaxed_in": "r²SCAN", "starting_structure": "a calculated one from the Alexandria database"}, "values": {"plasma_frequency_eV": null, "rms_fermi_velocity_1e5_m_per_s": null, "resistivity_times_mean_free_path_1e-16_ohm_m2": null}, "ground_state": {"method": "r²SCAN", "program": "dft", "energy_above_hull_meV_per_atom": 83, "magnetic_order": "none"}, "notes_on_the_results": {"notes": ["BoltzTraP2 interpolated the bands from 3970 irreducible k-points. The sums over the Fermi surface are at 300 K, without spin–orbit coupling. The plasma frequency is Drude's, unscreened. All electrons are taken to have one mean free path λ, which isn't calculated. Correlations that make electrons heavier are left out. The figures below failed a check, so they are only a guide, and aren't given as values.", "The plasma frequency is 0.54 eV at 7° from [011], 0.50 at 25° from [1−10] and 0.24 at 20° from [110], with a root mean square of 0.45. The root-mean-square velocity is 2.98 × 10⁵ m/s. On their own k-mesh, these sums have 0.016 states per eV and atom at the Fermi level.", "The resistivity times λ is 563 × 10⁻¹⁶ Ω m² at 15° from [111], 689 at 10° from [1−10] and 2200 at 22° from [110], with a harmonic mean of 817. A product of over 999 isn't given as a value, since it is only rough, and the k-mesh's noise can make it far too low.", "With under 0.02 states per eV and atom at the Fermi level the sums are unsure, since the k-meshes may miss or misjudge such small pockets of carriers.", "The remaining notes are on the crystal's structure and ground state.", "The ground state's bands, in r²SCAN, touch or overlap only slightly, and that functional can close a real gap."]}, "run_times": {"this_property": ["r²SCAN single point with band energies, 9 runs (12 atoms, 224 k-points): from 23 s (bands at 169 k-points) to 67 s (bands at 1,348 k-points) on 16 vCPUs (AMD EPYC), summing to 7.0 min.", "BoltzTraP2, band interpolation and Boltzmann transport, 3 runs (12 atoms, 3 bands): from 3 s (169 irreducible k-points) to 6 s (1,348 irreducible k-points) on 4 vCPUs (AMD EPYC), summing to 12 s.", "BoltzTraP2, band interpolation and Boltzmann transport (12 atoms, 3 bands, 3,970 irreducible k-points): 46 s on 32 vCPUs (AMD EPYC).", "Together these used 2.3 vCPU-hours."]}}